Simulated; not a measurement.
{"formula": "AuAsS", "space_group": "Pca2_1", "property": "dielectric response", "method": {"name": "r²SCAN perturbation theory for the field, and r²SCAN+rVV10 finite displacements for the vibrations, at 0 K", "program": "dft", "known_error": "In our tests against measurements, in r²SCAN, electronic permittivities over 5, in transition metals' compounds, were typically 16% too high (12 crystals), and static ones under 20 in those compounds were 13% off (10, mostly measured at room temperature)."}, "notes": ["In our tests on crystals that have gaps under 1.5 eV and no Pb or Bi, the electronic permittivity was up to 40% off.", "The indices and the reflectance, at normal incidence, hold well below the gap and above the vibrations, and the polarisability is by Clausius and Mossotti's relation. A single permittivity is a mean over directions, and the single index and the reflectance follow from the mean electronic permittivity. The principal indices are listed lowest first, and the birefringence is their spread.", "Tensors have x along a and y in the plane of a and b, and a Born tensor is that of the atom at its site's listed position, with a row for each direction of the field.", "The listed frequencies are harmonic, at Γ and transverse, with each degenerate set given once. Stability away from Γ wasn't calculated.", "The static permittivity is for a cell that keeps its shape, so it leaves out any part from a piezoelectric strain.", "The values leave out spin–orbit coupling."], "caution": "Some of these results are doubtful; see the notes after them.", "structure": {"cell": {"a": 7.948, "b": 5.825, "c": 5.666}, "sites": [["Au", "4a", 0.0016, 0.2494, 0], ["As", "4a", 0.0988, 0.1393, 0.4011], ["S", "4a", 0.0871, 0.6406, 0.1033]], "relaxed_in": "r²SCAN+rVV10", "starting_structure": "a calculated one from the Alexandria database"}, "values": {"static_permittivity": 16.2, "electronic_permittivity": 14.2, "ionic_permittivity": 1.98, "refractive_index": 3.77, "principal_refractive_indices": [2.879, 4.072, 4.207], "birefringence": 1.328, "reflectance_below_the_gap": 0.337, "electronic_polarisability_Å3_per_formula_unit": 12.8, "static_permittivity_tensor": [[8.89, 0, 0], [0, 18.8, 0], [0, 0, 20.8]], "electronic_permittivity_tensor": [[8.29, 0, 0], [0, 16.6, 0], [0, 0, 17.7]], "born_charges_e": [{"site": "Au", "mean": 0.24, "tensor": [[0.48, -0.11, 0.09], [-0.21, 0.19, 0.38], [0.23, -0.41, 0.05]]}, {"site": "As", "mean": 1.43, "tensor": [[0.41, -0.09, -0.26], [-0.5, 1.72, 1.01], [-0.86, 0.75, 2.17]]}, {"site": "S", "mean": -1.67, "tensor": [[-0.88, 0.01, -0.02], [0.54, -1.91, -0.48], [-0.57, -0.55, -2.22]]}], "infrared_active_frequencies_cm-1": [20, 44, 65, 102, 103, 108, 119, 125, 139, 188, 189, 191, 224, 235, 235, 237, 242, 243, 299, 309, 312, 349, 361, 361], "permittivity_that_each_adds": [0.07, 0.04, 0.01, 0.22, 0.0, 0.13, 0.18, 0.03, 0.04, 0.05, 0.02, 0.1, 0.12, 0.01, 0.01, 0.01, 0.04, 0.0, 0.36, 0.21, 0.0, 0.14, 0.02, 0.17], "other_optical_frequencies_cm-1": [26, 62, 108, 116, 194, 224, 240, 300, 348], "highest_polar_longitudinal_frequency_cm-1": 367}, "ground_state": {"method": "r²SCAN+rVV10", "program": "dft", "energy_above_hull_meV_per_atom": 5, "magnetic_order": "none"}, "notes_on_the_results": {"notes": ["Light that passes straight through the layers has indices of 4.072 and 4.207, which differ by 0.135. The least direct gap is only 0.87 eV in r²SCAN+rVV10, whose gaps are usually too narrow, so the electronic permittivity and the figures that grow with it may be too large. In our tests r²SCAN's ε∞ was 7% above measurement in GaAs, but 29% in Cu₂O, whose band edge has d states.", "For a field straight across the layers the static permittivity is 8.89. Of the 1.98 that the ions add to the mean permittivity, 0.36 comes from the vibration at 299 cm⁻¹ (kinetic energy 89% S), 0.22 from that at 102 cm⁻¹ (74% Au and 22% As) and 0.21 from that at 309 cm⁻¹ (93% S). The polar vibrations' mean frequency, weighted by what each adds and taken over inverse squares, is 147 cm⁻¹. That leaves out those under 44 cm⁻¹, which together add only 0.07.", "The lowest optical vibration's kinetic energy is 67% Au and 24% As, and the highest one's 76% S and 24% As.", "The remaining notes are on the crystal's structure and ground state.", "At its size, the gap in r²SCAN+rVV10 is typically 20 to 40% too narrow, by our tests, and can be under half the real one."]}, "run_times": {"this_property": ["r²SCAN+rVV10 finite-difference Γ-point phonons with their ground state (12 atoms, 96 k-points): 15 min on 4 vCPUs (Intel Xeon Platinum 8124M).", "r²SCAN DFPT permittivity and Born charges with their ground state (12 atoms, 96 k-points, further k-points of its own for the field's response): 5.2 min on 4 vCPUs (Intel Xeon Platinum 8488C).", "Together these used 80 vCPU-minutes."]}}